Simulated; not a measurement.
{"formula": "Mg4Rh2CuAu", "space_group": "R-3m", "property": "plasma frequency and Fermi velocity", "method": {"name": "r²SCAN", "program": "The DFT code and BoltzTraP2 26.3.1", "known_error": "In our tests on 28 metals, its plasma frequencies missed the measured ones by 13% in the median and were mostly too high, most of all in the magnets Fe and FeSn, at 1.7 and 2.6 times the measured."}, "notes": ["BoltzTraP2 interpolated the bands from 512 irreducible k-points. The sums over the Fermi surface are at 300 K, without spin–orbit coupling. The plasma frequency is Drude's, unscreened. All electrons are taken to have one mean free path λ, which isn't calculated. Correlations that make electrons heavier are left out."], "values": {"plasma_frequency_eV": 5.81, "rms_fermi_velocity_1e5_m_per_s": 6.96, "resistivity_times_mean_free_path_1e-16_ohm_m2": 10.8, "lowest_plasma_frequency_eV": 5.62, "highest_plasma_frequency_eV": 5.91, "resistivity_times_mean_free_path_along_best_axis_1e-16_ohm_m2": 10.7, "resistivity_times_mean_free_path_along_worst_axis_1e-16_ohm_m2": 11.3}, "structure": {"cell": {"a": 4.425, "c": 21.698}, "sites": [["Mg", "6c", 0, 0, 0.1229], ["Mg", "6c", 0, 0, 0.3732], ["Rh", "6c", 0, 0, 0.2505], ["Cu", "3a", 0, 0, 0], ["Au", "3b", 0, 0, 0.5]], "relaxed_in": "r²SCAN", "starting_structure": "a calculated one from the Alexandria database"}, "ground_state": {"method": "r²SCAN", "program": "dft", "energy_above_hull_meV_per_atom": 36, "magnetic_order": "none"}, "notes_on_the_results": {"notes": ["The plasma frequency is 5.91 eV in the ab plane and 5.62 along c, with a root mean square of 5.81. On their own k-mesh, these sums have 0.41 states per eV and atom at the Fermi level.", "The resistivity times λ is 10.7 × 10⁻¹⁶ Ω m² in the ab plane and 11.3 along c, with a harmonic mean of 10.8."]}, "run_times": {"this_property": ["r²SCAN single point with band energies, 2 runs (8 atoms, 392 k-points): 15 s (bands at 88 k-points) and 23 s (bands at 169 k-points) on 4 vCPUs (AMD EPYC).", "r²SCAN single point with band energies, 3 runs (8 atoms, 392 k-points): from 7 s (bands at 512 k-points) to 13 s (bands at 320 k-points) on 16 vCPUs (AMD EPYC), summing to 33 s.", "BoltzTraP2, band interpolation and Boltzmann transport, 3 runs (8 atoms, 5 bands): from 15 s (169 irreducible k-points) to 19 s (512 irreducible k-points) on 4 vCPUs (AMD EPYC), summing to 51 s.", "Together these used 15 vCPU-minutes."]}}